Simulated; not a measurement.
{"formula": "NiSeO2", "space_group": "P1", "property": "relaxed structure and formation energy", "method": {"name": "r²SCAN+U (U = 2.4 eV on Ni)", "program": "dft", "known_error": "On oxides and halides with a U in our tests, it missed measured formation enthalpies by 0.03 eV per atom and volumes by 1% on average. Its competing phases and elements may have used any of our builds. Put on one zero, their energies agreed within 0.13 meV per atom in nine of ten, but about one magnetic run in fifty ended in another state."}, "notes": ["A learned potential took the relaxation's first steps, and DFT finished it. No distortion of lower symmetry was looked for, except any that an order of spins or orbitals brings, so the crystal may be unstable against one.", "The hull is built from a list of measured and predicted phases of these elements, in the same method. Most of those were relaxed by a learned potential and then loosely by DFT, which in a few left the potential's cell as it was.", "The energies of the metals with a U, and of O₂, F₂ and Cl₂, each have a shift that is fitted to measured formation enthalpies.", "A label such as Ni1 counts that element's sites, in the structure's order.", "The formation energy is relative to Ni's fitted energy, trigonal Se and O₂'s fitted energy.", "Our list of phases has no other structure of this formula, so none was compared.", "Its gap is called direct or indirect in the zone of the magnetic cell, which is twice as large as the crystal's primitive cell and folds its bands.", "In our tests on oxides of divalent Mn or Ni, the gap in r²SCAN with a U was mostly too narrow, by up to 1.8 eV.", "r²SCAN+U can choose the wrong magnetic order, or give one to a crystal that really has none."], "structure": {"cell": {"a": 3.778, "b": 5.505, "c": 5.833, "alpha": 79.81, "beta": 80.79, "gamma": 85.1}, "sites": [["Ni", "1a", 0, 0, 0], ["Ni", "1a", 0.2577, 0.4126, 0.1699], ["Se", "1a", 0.4406, 0.9246, 0.2762], ["Se", "1a", 0.9565, 0.505, 0.7476], ["O", "1a", 0.1987, 0.6816, 0.8797], ["O", "1a", 0.2202, 0.2439, 0.7284], ["O", "1a", 0.2791, 0.6207, 0.4018], ["O", "1a", 0.7772, 0.3469, 0.0662]], "relaxed_in": "r²SCAN+U (U = 2.4 eV on Ni)", "before_relaxation": {"source": "a calculated one from the Alexandria database", "space_group": "P1", "cell": {"a": 3.797, "b": 5.573, "c": 5.899, "alpha": 79.76, "beta": 80.2, "gamma": 85.9}, "sites": [["Ni", "1a", 0, 0, 0], ["Ni", "1a", 0.2511, 0.4152, 0.1704], ["Se", "1a", 0.4336, 0.9287, 0.2854], ["Se", "1a", 0.9575, 0.5053, 0.7466], ["O", "1a", 0.2012, 0.6851, 0.8791], ["O", "1a", 0.2226, 0.2444, 0.7284], ["O", "1a", 0.2502, 0.6237, 0.4062], ["O", "1a", 0.7753, 0.3436, 0.0748]]}}, "values": {"formation_energy_eV_per_atom": -0.662, "energy_above_hull_meV_per_atom": 327, "band_gap_eV": 1.9, "gap_is_direct": false, "least_direct_gap_eV": 1.94, "density_g_per_cm3": 4.79, "volume_Å3_per_atom": 14.71, "magnetic_order": "antiferromagnetic", "kind_of_order_is_decided_in_this_method": true, "net_moment_μB_per_formula_unit": 0.0, "dimensions_of_bonding": 3, "is_polar": true, "nearest_neighbours_Å": {"Se–O": 1.69, "Ni–O": 1.94}, "neighbours": {"Ni1": "3 O (1 at 2.01, 1 at 2.04 and 1 at 2.09 Å) and 2 Se at 2.46 Å [1 more Se at 2.91 Å]", "Ni2": "4 O at 1.94 to 2.08 Å and 1 Se at 2.70 Å [1 more Se at 2.82 Å]", "Se1": "1 O at 1.82 Å and 3 Ni (2 at 2.46 and 1 at 2.70 Å)", "Se2": "4 O (2 at 1.69 to 1.74, 1 at 1.95 and 1 at 2.20 Å, the nearest two 104° apart)", "O1": "1 Se at 1.74 Å and 2 Ni at 2.04 and 2.07 Å", "O2": "1 Se at 1.69 Å and 1 Ni at 2.01 Å (Se–O–Ni 104°)", "O3": "2 Se at 1.82 and 2.20 Å and 1 Ni at 1.94 Å", "O4": "1 Se at 1.95 Å and 3 Ni (1 at 1.98, 1 at 2.08 and 1 at 2.09 Å)"}, "shortest_distances_of_other_pairs_Å": {"Ni–Ni": 2.93}, "lowest_mixture_of_other_formulas": [{"formula": "NiSeO3", "space_group": "C2/c", "share_of_atoms": 0.625, "formation_energy_eV_per_atom": -1.089, "structure_is_from": "the Materials Project"}, {"formula": "NiO", "space_group": "Fm-3m", "share_of_atoms": 0.25, "formation_energy_eV_per_atom": -1.234, "structure_is_from": "the Materials Project"}, {"formula": "Se", "share_of_atoms": 0.125}], "energy_above_that_mixture_meV_per_atom": 327}, "notes_on_the_results": {"notes": ["Through its 3 O, Ni1 shares an edge with 1 Se, and corners with 3 Ni (Ni–O–Ni 89 to 123°) and 1 Se. Through its 4 O, Ni2 shares an edge with 1 Se, and corners with 5 Ni (Ni–O–Ni 89 to 137°) and 3 Se. Through its 1 O, Se1 shares corners with 1 Ni and 1 Se (Se–O–Se 128°). Through its 4 O, Se2 shares edges with 2 Ni, and corners with 3 Ni and 1 Se (Se–O–Se 128°).", "Occupations of the d shells' natural orbitals, out of 1 for each spin, with U = 2.4 eV on Ni: Ni1, majority 1.00 × 2, 0.99 × 3 and minority 1.00, 0.99 × 2, 0.24, 0.18; Ni2, majority 1.00 × 3, 0.99 × 2 and minority 1.00, 0.99 × 2, 0.16, 0.14."]}, "run_times": {"relaxation_and_ground_state": ["The learned potential PET-OMat, first guess at the structure, which DFT may not use (8 atoms): 9 s on 4 vCPUs (AMD EPYC).", "r²SCAN+U single point, 10 runs (8 atoms): from 8 s (80 k-points, light settings) to 61 s (90 k-points, spin-polarised) on 4 vCPUs (AMD EPYC), summing to 3.7 min.", "r²SCAN+U single point, 16 runs (spin-polarised): from 8 s (16 atoms, 45 k-points, light settings) to 36 s (16 atoms, 180 k-points) on 16 vCPUs (AMD EPYC), summing to 3.6 min.", "r²SCAN+U search for the lowest filling of the orbitals (8 atoms, 24 k-points, spin-polarised, light settings): 53 s on 4 vCPUs (AMD EPYC).", "r²SCAN+U single point (8 atoms, 90 k-points, spin-polarised): 5.2 min on 4 vCPUs (AMD EPYC).", "r²SCAN+U relaxation, 2 runs (spin-polarised): 23 s (8 atoms, 90 k-points, 10 steps) and 42 s (16 atoms, 48 k-points, 8 steps) on 16 vCPUs (AMD EPYC).", "r²SCAN+U single point with band energies, 2 runs (16 atoms, 180 k-points, spin-polarised): 40 s (bands at 47 k-points) and 78 s (bands at 154 k-points) on 16 vCPUs (AMD EPYC).", "Together these used 2.4 vCPU-hours."]}}